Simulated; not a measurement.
{"material": "amorphous Al₅₁Mg₂₉Y₂₀ oxynitride with 23% N", "nominal_atomic_percent": {"Al": 23.02, "Mg": 13.09, "N": 12.62, "O": 42.24, "Y": 9.03}, "how_its_cells_were_made": "The learned potential PET-MAD-S 1.6 cooled 6 melts of about 103 atoms (starting temperature 3600 to 4000 K) at 80 to 250 K/ps, with its pressure corrected to DFT's, to 45% of their starting temperature, and then to 300 K in a few ps. VASP, in r²SCAN+rVV10 without spin, then relaxed each glass's atoms and volume at 0 K. Springs kept the hot anions from pairing. So fast a quench leaves more disorder than a real glass has, and the composition may really crystallise or unmix.", "cell": "Number 1 of 6. One cell's values scatter about the glass's.", "atoms_in_the_cell": {"Al": 24, "Mg": 13, "N": 13, "O": 43, "Y": 9}, "structure": {"method": "A learned potential's quench, last relaxed in r²SCAN+rVV10 by our DFT code.", "cubic_cell_side_angstrom": 10.8, "positions_angstrom": {"Al": [[0.69, 2.03, 8.02], [6.91, 7.72, 9.41], [6.83, 4.73, 8.72], [5.13, 8.38, 3.52], [7.82, 9.67, 2.79], [8.09, 3.93, 0.07], [2.92, 0.99, 0.82], [2.49, 3.46, 9.73], [10.63, 7.8, 2.94], [2.92, 7.26, 2.85], [5.08, 5.27, 3.74], [9.75, 4.91, 2.5], [2.95, 1.02, 5.99], [1.96, 4.38, 2.91], [7.67, 8.97, 6.71], [3.07, 0.8, 8.77], [2.96, 10.2, 2.89], [1.07, 1.02, 3.45], [8.12, 0.84, 0.21], [4.6, 9.43, 6.48], [9.5, 10.27, 4.7], [5.71, 1.18, 1.9], [5.97, 3.17, 5.91], [10.18, 4.59, 8.6]], "Mg": [[10.72, 9.9, 1.28], [3.99, 2.26, 3.75], [3.98, 6.44, 8.67], [6.06, 0.57, 5.23], [5.51, 2.44, 9.57], [5.43, 6.39, 6.31], [7.34, 6.67, 1.72], [4.02, 8.89, 0.16], [3.41, 3.4, 6.99], [9.64, 7.74, 10.4], [5.65, 10.41, 9.06], [7.95, 2.25, 7.72], [0.27, 2.85, 0.48]], "N": [[0.67, 3.42, 9.27], [4.24, 6.86, 4.21], [10.43, 6.19, 9.34], [7.27, 0.27, 1.7], [1.68, 2.28, 6.52], [1.51, 0.18, 1.86], [6.22, 4.81, 5.12], [4.48, 2.08, 5.7], [3.44, 10.57, 7.26], [3.65, 2.51, 8.78], [9.67, 9.36, 3.1], [3.8, 8.73, 2.22], [3.7, 10.79, 10.27]], "O": [[3.82, 4.07, 3.15], [9.32, 9.63, 6.36], [8.49, 5.02, 1.32], [6.78, 8.26, 2.88], [2.36, 2.69, 0.58], [8.92, 2.45, 0.57], [8.13, 8.59, 8.41], [1.4, 5.02, 4.49], [6.22, 6.32, 8.42], [5.53, 8.65, 9.76], [9.47, 10.56, 10.72], [3.7, 5.31, 7.0], [6.26, 10.02, 6.99], [6.28, 3.42, 7.72], [0.0, 8.79, 9.04], [0.45, 4.44, 1.73], [5.83, 5.57, 2.17], [7.81, 7.36, 0.02], [10.29, 1.06, 4.33], [7.75, 10.6, 4.39], [6.0, 2.0, 3.44], [5.29, 2.34, 0.71], [7.43, 2.12, 5.76], [6.39, 4.25, 10.34], [9.54, 6.44, 3.36], [9.85, 4.95, 6.77], [4.01, 0.77, 2.32], [8.5, 4.08, 9.07], [0.12, 7.83, 1.14], [7.17, 1.05, 9.41], [9.26, 3.84, 3.83], [4.16, 7.84, 7.05], [2.83, 7.67, 9.85], [1.58, 2.68, 3.46], [4.94, 9.68, 4.74], [2.38, 0.22, 4.43], [1.17, 7.8, 6.78], [9.79, 1.74, 7.65], [3.22, 5.04, 10.03], [1.44, 7.74, 3.68], [1.21, 0.49, 8.75], [2.6, 5.83, 1.88], [7.56, 7.37, 6.03]], "Y": [[8.12, 1.95, 3.59], [2.06, 9.01, 8.33], [8.31, 5.55, 5.11], [1.4, 6.27, 10.77], [10.06, 7.32, 7.5], [2.45, 6.56, 5.65], [9.72, 10.51, 8.58], [4.51, 4.38, 0.97], [0.25, 3.35, 5.28]]}}, "density": {"method": "The volume that VASP's r²SCAN+rVV10 gave after the learned potential's quench.", "known_error": "It was 4% from the measured density (root mean square) in 45 oxide glasses and dense films.", "g_per_cm3": 3.47}, "thermal_conductivity": {"method": "Calculated by the harmonic theory of Allen and Feldman, in r²SCAN+rVV10 without spin, by our plane-wave PAW DFT code. That relaxed the cell's atoms again at its volume, to 0.003 eV/Å, and found its force constants by perturbation theory, at 500 eV and Γ. They were interpolated to 4×4×4 wavevectors, with the long-ranged forces of the Born charges. A mode's diffusivity sums its couplings to the others by the heat flux, and we gave that sum's delta function a Gaussian's standard deviation of 1.3 meV, which is four spacings of the lower half of the modes. The modes have Bose–Einstein statistics, and the structure is frozen at every temperature. Anharmonicity, the long free paths of sound waves, any electrons' heat and a film's interfaces are left out.", "known_error": "It usually reads low, and it failed its check on films. For about 55 bulk oxide glasses at room temperature, it gave a median 0.8 of the measured value, and 0.65 to 1.1 for eight in ten. About a quarter of those were measured as diffusivities, which we multiplied by our own heat capacities. For 19 oxide and nitride films the median was 0.8 too, but that range was 0.5 to 1.6, and it predicted the changes between one laboratory's films no better than assuming none. In–Zn and In–Ga–Zn oxides read 0.45 to 0.75, and no oxide of Hf or Zr could be checked. Other temperatures are nearly unchecked, and the cold values can be much lower still, as Si₃N₄'s was at 100 K.", "at_300_k_w_per_m_k": 1.09, "along_x_y_and_z_at_300_k_w_per_m_k": [1.12, 1.11, 1.04], "by_temperature_w_per_m_k": {"100 K": 0.472, "150 K": 0.711, "200 K": 0.883, "250 K": 1.01, "300 K": 1.09, "400 K": 1.2, "500 K": 1.26, "600 K": 1.3}}, "dielectric_response": {"method": "Perturbation theory in r²SCAN+rVV10 by our DFT code, on a shifted 2×2×2 mesh, with the ions' part from the harmonic modes at Γ. One soft mode can dominate that part in a cell.", "known_error": "These weren't themselves checked against measurements. In 356 oxide cells both constants were a median 2% above those of a method in VASP, whose static constant erred by about 25% against measured oxides. That one was 1.6 to 1.8 times too high for five of nine films with much La or Zr, and only 0.4 to 0.6 of the four highest measured constants, those of Nb₂O₅, SrTa₂O₆, LaLuO₃ and a bismuth borate.", "electronic_dielectric_constant": 3.4, "static_dielectric_constant": 10.9, "mean_born_charges_e": {"Al": 2.53, "Mg": 2.0, "N": -2.32, "O": -2.05, "Y": 3.53}}, "notes_on_the_results": {"remarks": ["1 of the 6 melts showed Bragg peaks at first, and ended amorphous only when cooled again, faster."]}, "run_times": ["r²SCAN+rVV10 relaxation, perturbation theory with a field and Allen–Feldman sums in our DFT code (102 atoms): 438 s on 16 vCPUs (AMD EPYC)."]}